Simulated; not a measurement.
{"formula": "K2Se", "space_group": "Fm-3m", "property": "the band gap in LAK, TASK, mTASK or HLE17, semilocal stand-ins for a hybrid", "method": {"name": "a meta-GGA made for gaps, starting from the crystal as relaxed in r²SCAN+rVV10", "program": "VASP 6.6.1", "settings": {"functional": "TASK"}, "run_in": "TASK", "in_general": "Each meta-GGA is self-consistent on the ground state's structure and magnetic order, without spin–orbit coupling. In our tests against measured gaps, mean errors for s–p semiconductors and wide-gap insulators were: TASK +0.1 and −0.5 eV, mTASK +0.4 and +0.5, LAK −0.2 and −2.4, HLE17 −0.3 and −1.7, and r²SCAN −0.6 and −2.5. All were low for oxides with empty d shells, and TASK averaged −0.7 in oxides and fluorides. VASP gives the levels, and our own scripts find the band edges. Any check in GPAW calls Libxc through a wrapper of our own for LAK and HLE17, and makes some of its PAW files afresh.", "caveats": ["Where Na or a heavier alkali is a main cation, and any other metal is Bi or of groups 1 and 2, TASK can make a gap far too wide."]}, "notes": ["Where Na or a heavier alkali is a main cation, and any other metal is Bi or of groups 1 and 2, TASK can make a gap far too wide. TASK gives CsK₂Sb 2.9 eV, for a measured 1.2 (as quoted by Aryal et al., 2025). In our 19 such crystals to which r²SCAN gives under 3.5 eV, TASK lay 1.1 eV over HSE06 on average, though HSE06 may itself be too low."], "values": {"band_gap_in_TASK_in_eV": 4.76, "excess_of_the_least_direct_gap_over_the_band_gap_in_TASK_in_eV": 0.15}, "structure": {"cell": {"a": 7.628}, "sites": [["K", "8c", 0.25, 0.25, 0.25], ["Se", "4a", 0, 0, 0]], "relaxed_in": "r²SCAN+rVV10", "starting_structure": "a measured one from the Crystallography Open Database"}, "notes_on_the_results": {"notes": ["Band gap in TASK, by VASP, on the structure that r²SCAN+rVV10 gave: 4.76 eV, indirect, from X to Γ. The least direct gap is 4.91 eV, at Γ.", "Band gap in r²SCAN+rVV10 itself, by our DFT code in the ground state: 2.49 eV, indirect, from X to Γ."]}, "run_times": {"this_calculation": ["VASP, TASK ground state and band-edge search (3 atoms, 5×5×5 k-mesh): 25 s on 16 vCPUs (AMD EPYC)."]}}